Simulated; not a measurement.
{"formula": "LaY2Ni4Al2", "space_group": "C2/m", "property": "phonon-limited electrical resistivity", "method": {"name": "Harmonic phonons and their coupling to the electrons by linear response in r²SCAN, without spin–orbit coupling, and then the Boltzmann equation, whose result our own script scales to the converged plasma energy", "program": "dft", "known_error": "In our tests it gave 0.35 to 1.6 times the measured resistivities of 37 compounds, and typically 0.85 times."}, "notes": ["La and Y are ordered here on sites with like surroundings, over which a real sample may mix them at random. The resistivity is the ordered model's. Scattering by disorder is left out, and can far outweigh the phonons', so the disordered alloy's may be many times higher.", "The mesh of phonons stands for a supercell 12 Å wide. The electrons' smearing of 0.4 eV, with which the phonons were calculated, can hide a weak charge-density wave. For the sums over the Fermi surface, the phonons and their coupling were interpolated onto a much denser mesh.", "The resistivity that is given without an axis is the inverse of the conductivity's mean over directions, the mean free path is a mean too, and the plasma energy a root mean square.", "In our tests on 20 superconductors, λ in r²SCAN was typically 1.5 times the value inferred from experiment."], "caution": "Some of these results are doubtful; see the notes after them.", "values": {"resistivity_300K_microohm_cm": 48, "principal_resistivity_300K_microohm_cm": [28, 62, 89], "directions_of_principal_resistivity": ["along b", "at 21° to a", "at 13° to c"], "resistivity_rise_300K_percent_per_K": 0.36, "resistivity_77K_microohm_cm": 8.2, "resistivity_of_8nm_wire_along_best_of_three_axes_300K_microohm_cm": 37, "current_weighted_mean_free_path_300K_nm": 4.3, "drude_lifetime_300K_fs": 11, "electronic_thermal_conductivity_by_wiedemann_franz_300K_W_per_m_K": 15, "plasma_energy_eV": 3.1, "principal_plasma_energy_eV": [2.3, 2.7, 4.1], "directions_of_principal_plasma_energy": ["at 9° to c", "at 18° to a", "along b"], "root_mean_square_fermi_speed_1e6_m_per_s": 0.31, "states_of_both_spins_at_fermi_level_per_eV_per_atom": 0.7, "electron_phonon_coupling_lambda": 0.41, "transport_electron_phonon_coupling": 0.43, "phonon_energy_below_which_half_of_the_transport_coupling_lies_meV": 15, "phonon_energy_below_which_half_of_the_resistivity_at_77K_lies_meV": 13}, "structure": {"cell": {"a": 10.029, "b": 4.153, "c": 8.114, "beta": 98.19}, "sites": [["La", "2a", 0, 0, 0], ["Y", "4i", 0.374, 0, 0.6149], ["Ni", "4i", 0.0862, 0, 0.6307], ["Ni", "4i", 0.2603, 0, 0.9116], ["Al", "4i", 0.3205, 0, 0.2201]], "relaxed_in": "r²SCAN", "starting_structure": "a calculated one from the Open Quantum Materials Database"}, "ground_state": {"method": "r²SCAN", "program": "dft", "energy_above_hull_meV_per_atom": 0, "magnetic_order": "none"}, "notes_on_the_results": {"notes": ["In μΩ cm, the resistivity is 1207 times the transport coupling, λ_tr, over the square of the plasma energy in eV, times 0.96 for how fully 300 K excites the phonons, and times 0.92 for the rest: the current favours the states that scatter least, and the bands change within kT of the Fermi level. The rise with temperature and the value at 77 K are by Ziman's formula, which at 77 K lay 10 to 80% above the full Boltzmann equation in our tests.", "The wire is a square one along b, the best of three directions at right angles, whose walls scatter every electron diffusely. Wires in other directions may differ: in our two tests on cubic metals, they gave up to 7% more in NiAl, and about twice as much in ReO₃.", "The mean free path isn't scaled to the converged plasma energy, and its convergence with the mesh for the Fermi surface wasn't checked. With an eighth of the points on the mesh for the Fermi surface, the resistivity comes out within 1%, and the wire's differs by under 1%. The full mesh's density of states is within 3% of the converged one. The phonons' own mesh wasn't refined. The phonons were calculated directly at none of the wavevectors that would double the primitive cell, so an instability there could be missed."]}, "run_times": {"this_property": ["r²SCAN single point (9 atoms, 60 k-points): 4 s on 4 vCPUs (AMD EPYC).", "r²SCAN single point (9 atoms, 576 k-points): 9 s on 16 vCPUs (AMD EPYC).", "r²SCAN relaxation (9 atoms, 240 k-points, 2 steps): 4 s on 16 vCPUs (AMD EPYC).", "r²SCAN DFPT electron–phonon coupling with its ground state, Boltzmann resistivity and Eliashberg equations (9 atoms, 243 k-points, 9-point q-mesh, 4,608-point fine k- and q-mesh): 57 min on 60 vCPUs (AMD EPYC).", "Together these used 57 vCPU-hours."]}}